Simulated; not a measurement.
{"formula": "Rh2PtZn", "space_group": "I-4m2", "property": "Bader charges", "method": {"name": "r²SCAN, with Bader's analysis of the density", "program": "our DFT code", "known_error": "In our tests on over 100 crystals, our DFT code's and VASP's mean charges of an element differed by 0.01 e in the median, and by about 0.3 e at most, in perchlorates, where our DFT code's match a calculation with all the electrons."}, "notes": ["Sites are numbered by element in the order of the structure's list, and are given only where an element's atoms differ by 0.05 e or more.", "A Bader charge is not an oxidation state: in a salt it's usually smaller, and in an alloy it also counts how the atoms share the space.", "Our own script averages the atoms' charges, and gives any maximum of the density on a bond between two like atoms of a non-metal or metalloid to those atoms.", "Electrons between the atoms, as in an electride, count as an atom's unless the density has a maximum there.", "The values leave out spin–orbit coupling."], "structure": {"cell": {"a": 3.843, "c": 7.583}, "sites": [["Rh", "2a", 0, 0, 0], ["Rh", "2c", 0, 0.5, 0.25], ["Pt", "2b", 0, 0, 0.5], ["Zn", "2d", 0, 0.5, 0.75]], "relaxed_in": "r²SCAN", "starting_structure": "a calculated one from the Alexandria database"}, "values": {"mean_charges_e": {"Rh": -0.05, "Pt": -0.51, "Zn": 0.61}, "charges_of_unlike_sites_e": {"Rh1": -0.08, "Rh2": -0.02}, "mean_basin_volumes_Å3": {"Rh": 14.5, "Pt": 16.9, "Zn": 10.1}}, "ground_state": {"method": "r²SCAN", "program": "our DFT code", "energy_above_hull_meV_per_atom": 50, "magnetic_order": "none"}, "run_times": {"this_property": ["Our DFT code, r²SCAN single point with Bader charges (4 atoms, 3,888 k-points): 28 s on 4 vCPUs (AMD EPYC)."]}}